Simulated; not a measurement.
{"formula": "KGaSn2F8", "space_group": "P-1", "property": "relaxed structure and formation energy", "method": {"name": "r²SCAN", "program": "dft", "known_error": "On oxides and halides in our tests, it missed measured formation enthalpies by 0.07 eV per atom and volumes by 1% on average. Its competing phases and elements may have used any of our builds. Put on one zero, their energies agreed within 0.13 meV per atom in nine of ten, but about one magnetic run in fifty ended in another state."}, "notes": ["The values with spin–orbit coupling rest on a further run, with no atom moved. All the others leave it out.", "The hull is built from a list of measured and predicted phases of these elements, in the same method. Most of those were relaxed by a learned potential and then loosely by DFT, which in a few left the potential's cell as it was.", "A label such as F1 counts that element's sites, in the structure's order.", "The formation energy is relative to bcc K, α-Ga, grey Sn and F₂ molecules.", "Our list of phases has no other structure of this formula, so none was compared.", "The gap of a halide in r²SCAN is typically 25 to 35% too narrow, by our tests."], "caution": "Some of these results are doubtful; see the notes after them.", "structure": {"cell": {"a": 5.174, "b": 7.32, "c": 7.414, "alpha": 64.14, "beta": 54.62, "gamma": 74.95}, "sites": [["K", "1a", 0, 0, 0], ["Ga", "1b", 0, 0, 0.5], ["Sn", "2i", 0.4497, 0.4015, 0.2822], ["F", "2i", -0.0807, 0.195, 0.6245], ["F", "2i", 0.1989, 0.8428, 0.6702], ["F", "2i", 0.3871, 0.1445, 0.2361], ["F", "2i", 0.1981, 0.5498, 0.0813]], "relaxed_in": "r²SCAN", "before_relaxation": {"source": "a calculated one from the Alexandria database", "space_group": "P-1", "cell": {"a": 5.253, "b": 5.921, "c": 7.152, "alpha": 78.33, "beta": 74.88, "gamma": 86.79}, "sites": [["K", "1a", 0, 0, 0], ["Ga", "1b", 0, 0, 0.5], ["Sn", "2i", 0.4513, 0.4424, 0.2719], ["F", "2i", 0.077, 0.2433, 0.608], ["F", "2i", 0.2559, 0.8149, 0.6147], ["F", "2i", 0.2736, 0.1239, 0.2527], ["F", "2i", 0.2748, 0.6058, 0.003]]}}, "values": {"formation_energy_eV_per_atom": -2.697, "energy_above_hull_meV_per_atom": 20, "cohesive_energy_eV_per_atom": 4.13, "band_gap_eV": 4.09, "gap_is_direct": false, "least_direct_gap_eV": 4.19, "density_g_per_cm3": 4.02, "volume_Å3_per_atom": 17.17, "magnetic_order": "none", "formation_energy_with_spin_orbit_eV_per_atom": -2.691, "band_gap_with_spin_orbit_eV": 4.07, "least_direct_gap_with_spin_orbit_eV": 4.17, "dimensions_of_bonding": 3, "is_polar": false, "nearest_neighbours_Å": {"Ga–F": 1.86, "Sn–F": 2.13, "K–F": 2.7}, "neighbours": {"K": "8 F at 2.70 to 3.08 Å", "Ga": "6 F (2 at 1.86, 2 at 1.90 and 2 at 1.93 Å) [GaF₆ octahedron, angles 86 to 94°]", "Sn": "5 F (4 at 2.13 to 2.28 and 1 at 2.65 Å)", "F1": "1 Ga at 1.86 Å, 1 Sn at 2.65 Å and 1 K at 2.74 Å", "F2 and F3": "1 Ga at 1.90 to 1.93 Å, 1 Sn at 2.18 to 2.27 Å (Ga–F–Sn 113 to 150°) and 1 K at 2.70 to 2.77 Å", "F4": "2 Sn at 2.13 and 2.28 Å (106° apart) and 1 K at 3.08 Å"}, "shortest_distances_of_other_pairs_Å": {"Ga–Sn": 3.42, "Sn–Sn": 3.53, "K–Ga": 3.71, "K–Sn": 3.9}, "lowest_mixture_of_other_formulas": [{"formula": "KGaF4", "space_group": "Pnma", "share_of_atoms": 0.5, "formation_energy_eV_per_atom": -3.027, "structure_is_from": "the Materials Project"}, {"formula": "SnF2", "space_group": "Pbcn", "share_of_atoms": 0.5, "formation_energy_eV_per_atom": -2.406, "structure_is_from": "our own calculations"}], "energy_above_that_mixture_meV_per_atom": 20}, "notes_on_the_results": {"notes": ["DFT reaches this structure both by itself and after a learned potential has taken the relaxation's first steps. No distortion of lower symmetry was looked for, except any that an order of spins or orbitals brings, so the crystal may be unstable against one.", "The crystal's relaxation moved far from the starting structure.", "Through its 6 F, Ga shares edges with 2 Sn, and corners with 2 Sn. Through its 5 F, Sn shares edges with 1 Ga and 1 Sn, and a corner with 1 Ga. That count leaves out K.", "The SnF₂ in the mixture lies 4 meV per atom below a measured form, which is in space group C2/c (COD 1523455).", "No moments survive from a start with parallel spins.", "The band gap is indirect, from a point near k = (0.2, −0.2, 0) to the zone-boundary point k = (0, 0.5, 0). The least direct gap lies at the zone-boundary point k = (0, 0.5, 0). Here k is in the reciprocal axes of the conventional cell."]}, "run_times": {"relaxation_and_ground_state": ["The learned potential PET-MAD, first guess at the structure, which DFT may not use (12 atoms): 13 s on 4 vCPUs (AMD EPYC).", "r²SCAN single point, 3 runs (12 atoms): from 6 s (36 k-points) to 25 s (48 k-points, spin-polarised) on 4 vCPUs (Intel Xeon), summing to 47 s.", "r²SCAN single point (12 atoms, 200 k-points): 7 s on 16 vCPUs (AMD EPYC).", "r²SCAN relaxation, 3 runs (12 atoms): from 5 s (36 k-points, 2 steps) to 18 s (32 k-points, 16 steps) on 16 vCPUs (Intel Xeon), summing to 31 s.", "r²SCAN single point with band energies (12 atoms, 45 k-points, bands at 185 k-points): 8 s on 16 vCPUs (Intel Xeon).", "r²SCAN single point with band energies, 2 runs (12 atoms, 45 k-points): 15 s (bands at 30 k-points) and 18 s (bands at 38 k-points) on 4 vCPUs (Intel Xeon).", "r²SCAN+SOC single point with band energies (12 atoms, 36 k-points, bands at 14 k-points): 11 s on 16 vCPUs (Intel Xeon).", "Together these used 21 vCPU-minutes."]}}